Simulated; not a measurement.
{"formula": "NH4F·NH3", "space_group": "Pca2_1", "property": "effective masses", "method": {"name": "r²SCAN+rVV10 without spin–orbit coupling or phonons, as the bare bands' conductivity masses, averaged over each edge's carriers at 300 K", "program": "The DFT code and BoltzTraP2 26.3.1"}, "notes": ["A carrier's mass is the harmonic mean over directions.", "The distance to the next band is the least at one k-point, among the states within 0.1 eV of the edge.", "The remaining notes are on the crystal's structure and ground state.", "In a crystal of molecules, the gap in r²SCAN+rVV10 was typically 35 to 45% narrower than by G₀W₀ in our tests."], "caution": "Some of these results are doubtful; see the notes after them.", "structure": {"cell": {"a": 8.044, "b": 5.58, "c": 7.344}, "sites": [["N", "4a", 0.1654, 0.0554, 0], ["N", "4a", 0.1627, 0.4677, 0.381], ["H", "4a", 0.0612, 0.1011, 0.076], ["H", "4a", 0.0596, 0.4112, 0.3126], ["H", "4a", 0.1259, 0.5723, 0.4874], ["H", "4a", 0.1318, 0.9568, 0.8858], ["H", "4a", 0.2269, 0.2143, 0.9565], ["H", "4a", 0.2317, 0.5733, 0.2966], ["H", "4a", 0.2477, 0.9552, 0.078], ["F", "4a", 0.1051, 0.8029, 0.6915]], "relaxed_in": "r²SCAN+rVV10", "starting_structure": "a calculated one from the Materials Project"}, "values": {"electron_mass_mₑ": 0.56, "electron_masses_by_direction_mₑ": {"along b": 0.56, "along a": 0.56, "along c": 0.57}, "electron_density_of_states_mass_mₑ": 0.56, "effective_density_of_conduction_states_at_300_K_per_cm3": 1e+19, "conduction_bottom_at": "Γ", "distance_to_the_next_conduction_band_eV": 2.06, "hole_mass_mₑ": 14, "hole_masses_by_direction_mₑ": {"along a": 7.4, "along c": 22, "along b": 26}, "hole_density_of_states_mass_mₑ": 14, "effective_density_of_valence_states_at_300_K_per_cm3": 1.3e+21, "valence_top_at": "Γ", "distance_to_the_next_valence_band_eV": 0.0}, "ground_state": {"method": "r²SCAN+rVV10", "program": "dft", "energy_above_hull_meV_per_atom": 0, "magnetic_order": "none"}, "notes_on_the_results": {"on_the_method": {"known_error": "We have no test on crystals of molecules or on bands as narrow as its holes', whose masses depend strongly on the functional, and whose real carriers often hop as small polarons."}}, "run_times": {"this_property": ["r²SCAN+rVV10 single point with band energies, 5 runs (40 atoms, 36 k-points): from 10 s (bands at 39 k-points) to 25 s (bands at 320 k-points) on 16 vCPUs (AMD EPYC), summing to 87 s.", "BoltzTraP2, band interpolation and Boltzmann transport (40 atoms, 5 bands, 345 irreducible k-points): 3 s on 4 vCPUs (AMD EPYC).", "Together these used 23 vCPU-minutes."]}}